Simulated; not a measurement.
{"fragment": "MoCl4", "formula": "MoCl4", "covered_by": "Cl*, 10 in the cell, or 8.1 a nm²", "face": "tetragonal MoSi₂(112)", "about": "Part of a network of reactions for the thermal atomic layer deposition of MoSi2 on itself. The slab was cut from the crystal at rev-vdW-DF2's lattice (a = 3.215, c = 7.867 Å), and is 8.3 Å thick, with its lowest 57% of atoms held and Si outermost. In rev-vdW-DF2 it had the lowest surface energy of 19 endings of 9 low-index faces that aren't polar, each in its smallest cell, at chemical potentials midway between those of the film's equilibria with its two neighbouring solids. In rev-vdW-DF2's tests of this slab with Cl, CO and an adatom, a finer k-mesh than the energies' moved an energy of adsorption by up to 0.02 eV (1.8%), a wider cell (where the site was the same) by 0.03 eV (2.3%), and more held layers by 0.09 eV (7.4%), where the percentages are of those energies' mean size. Its outer atoms shift off their symmetric places, in patterns that lie within 0.02 eV a cell of one another. The film is taken to be this form of the crystal, though it may grow in another, or be amorphous.", "method": "Plane-wave PAW DFT in our DFT code. rev-vdW-DF2 made the structures and vibrations, from starts that learned potentials proposed, and r²SCAN+rVV10, optB88-vdW and RPBE are single points on those structures. optB88-vdW is close kin to rev-vdW-DF2, so their agreement shows little. RPBE has no dispersion, so it binds large fragments too weakly, to the slab and to each other. A star marks what is adsorbed. Energies are electronic, with no zero-point energy unless they say so. PET-MAD ran with D3 dispersion. The slab is Mo24Si60, with its lowest 48 atoms held, in a cell of 1.24 nm² by 30 Å, with a dipole correction. Its k-mesh is 2×2 shifted for structures and 3×3 for energies, which are extrapolated from a Gaussian smearing of 0.2 eV. Each energy had a search for lower electronic states. rev-vdW-DF2's also tested for a magnet, and the other methods have spin only where it found one. In a bond or a structure the slab's atoms are marked (s) and the layer's (l), and z is from the slab's highest atom under the layer alone. Atoms count as bonded within 1.22 times the sum of their covalent radii plus 0.1 Å, and hollows of different stacking aren't told apart. Wavenumbers are with the slab held still, so by the reduced mass the stretch of a bond to one of its atoms is too low, by up to about half where that atom is much the lighter. The layer is held still too, so the stretch of a heavy atom's bond to one of its light atoms can be several times too low. The layer's copies are spectators, and whatever the equation names is added to them. Every structure has that same count, which stay whole on the slab but are arranged anew, and its energy is taken against the layer alone, as its own search arranged it, which needn't be the lowest way. What is added can squeeze the spectators into the rest of a small cell, which can cost more than on a wide face at this coverage. Only a metal atom that is added, bare or in a complex, may bond to spectators, and not if one of its ligands is their like. Any other bond to one counts as another species, and so as another step. Whether such a layer would form, or last at a process's temperature, isn't tested here.", "the_layer_alone_in_rev-vdW-DF2": {"copies_by_their_bonds": {"Cl to 1 Si": 7, "Cl to 1 Mo and 1 Si": 3}, "it_rebuilds_the_face": "It moves atoms of the slab by up to about 1.3 Å."}, "known_errors": ["Against 9 binding energies of H, O and small molecules on Ru, Rh and Ir, derived from measurements, the mean absolute error was 0.33 eV (29% of the mean size) in rev-vdW-DF2, 0.49 (43%) in r²SCAN+rVV10, 0.33 (29%) in optB88-vdW and 0.29 (25%) in RPBE. In rev-vdW-DF2, all of them were too strong. RPBE's error is mostly that of NH₃ and two alkanes, which it binds too weakly or not at all. In rev-vdW-DF2, 7 differences between them of over 0.2 eV (0.61 on average) were 25% off, and 100% had the right sign. So rev-vdW-DF2 missed our pass mark (0.2 eV and 25%, with differences under 50% off and 85% right in sign). Trends between faces are barely tested. No measured case had a halogen, a precursor or a large ligand, or was on Mo or a compound.", "In all 26 whole reactions that were checked against tabulated enthalpies (of metal halides, carbonyls and RuO₄), all four methods put the way from the gaseous precursor to the film too far uphill, by a mean 1.6 to 1.9 eV a molecule (47% to 57% of the mean size). Their spread doesn't show this error, and how it's shared among the steps is unknown.", "That check is of clean faces. Among spectators only two values were checked, water's binding among O on Ru and CO's barrier to burning among O on Rh (with 0.44 of a layer, against the measured 0.5), and the mean absolute error was 0.18 eV (20% of the mean size) in rev-vdW-DF2, 0.33 (37%) in r²SCAN+rVV10, 0.18 (21%) in optB88-vdW and 0.27 (30%) in RPBE. These are too few for a pass.", "A lower arrangement may exist. A fragment that is no step's reactant has seldom had such a start.", "Of 161 random states and tops on covered faces, a search twice as long from another seed found one lower by over 0.1 eV for 29 (18%), by 1.12 eV at most, and only a higher one for 25. It found one for 1 of the 2 that had none.", "In 14 random cases with no spin in the narrower cells, VASP's r²SCAN+rVV10 gave the saddles' heights over their two ends within 0.008 eV of this program's on average (1.0% of their mean size), and 0.04 eV at worst."], "search": "The learned potential PET-MAD relaxed 112 starts, and then 96 changes to the lowest. The starts brought the free molecule down onto the layer or into a hole in it, or took its poses from the clean face, so a lower form may lie behind a barrier. Some were set aside, as it bonded to a spectator (59 starts); a spectator rose out of contact with the slab (7 starts); one of the slab's atoms left its site (5 starts). Another learned potential relaxed the lowest again. DFT relaxed 5 of the proposed structures.", "reaction": "MoCl4(g) → MoCl4*", "its_energy_eV": {"covered": {"rev-vdW-DF2": -0.4, "r²SCAN+rVV10": -0.42, "optB88-vdW": -0.56, "RPBE": 0.2, "range": "0.76 eV, 192% of their mean size (0.16 eV without RPBE)", "signs": "differ, but only by RPBE's"}, "clean": {"rev-vdW-DF2": -2.7, "r²SCAN+rVV10": -2.71, "optB88-vdW": -2.69, "RPBE": -1.16}}, "rise_from_the_clean_face_eV": {"rev-vdW-DF2": 2.3, "r²SCAN+rVV10": 2.29, "optB88-vdW": 2.13, "RPBE": 1.36, "range": "0.94 eV, 47% of their mean size (0.17 eV without RPBE)", "signs": "agree"}, "in_rev-vdW-DF2": {"bonded": "it lies clear of the slab", "bonded_on_the_clean_face": "Mo to 1 Mo and 2 Si; Cl to 1 Si (×3)", "bonds_to_the_slab_Å": "none, and the nearest contact is 4.78 Å", "own_bonds_Å": {"Mo1–Cl2": 2.24, "Mo1–Cl3": 2.24, "Mo1–Cl4": 2.24, "Mo1–Cl5": 2.24}, "bader_charge_e": 0.05, "bader_charges_e": {"Mo1": 1.73, "Cl2": -0.42, "Cl3": -0.42, "Cl4": -0.42, "Cl5": -0.42}, "work_function_eV": {"the_layer_alone": 5.7, "with_it": 5.53}, "moment_of_the_cell_μB": 1.95, "wavenumbers_cm-1": "8 11 22 27 31 40 90 91 94 96 97 366 419 422 423", "to_the_nearest_spectators_Å": ["Cl3–Cl(l) 3.57", "Cl2–Cl(l) 3.57", "Cl2–Cl(l) 3.69"], "structure_Å": "Mo1 0.00 0.00 4.50; Cl2 -1.81 0.94 3.57; Cl3 1.77 0.20 3.15; Cl4 0.44 1.09 6.40; Cl5 -0.38 -2.15 4.98; Cl(l) 2.79 -1.69 0.30; Cl(l) -0.23 1.46 0.40; Cl(l) -3.31 0.36 0.25"}, "notes": ["MoCl4* is bound differently on the clean face (Mo to 1 Mo and 2 Si; Cl to 1 Si (×3)), so the two faces' values are of unlike states."], "doubts": ["Some of these results are doubtful; see the notes after them."], "notes_on_the_results": {"doubts": ["MoCl4*, with the layer, moves an atom of the slab by about 1.35 Å, so it doesn't simply lie on the face as that was cut.", "On PET-MAD 25 of 112 starts of MoCl4* on the clean face broke up, so it may split as it lands. Its state is only the lowest that stayed whole."]}, "run_times": ["a search for a fragment's layers with the learned potential PET-MAD (102 atoms): 1,778 s on 16 vCPUs (AMD EPYC).", "anneals by molecular dynamics, and relaxations with a learned potential, and not DFT (94 atoms): 93 s on one shared H100.", "relaxations with a learned potential, and not DFT, 2 runs (94 to 99 atoms): 1 s each on one shared H100.", "rev-vdW-DF2 relaxation of a slab in our DFT code, 9 runs (94 to 99 atoms): 45 to 574 s each on 16 vCPUs (AMD EPYC, Intel Xeon).", "rev-vdW-DF2 single point on a slab in our DFT code, with a search for lower electronic states, 4 runs (94 to 99 atoms): 104 to 918 s each on 16 vCPUs (AMD EPYC, Intel Xeon).", "a search for a fragment's poses with the learned potential PET-MAD (89 atoms): 1,670 s on 16 vCPUs (AMD EPYC).", "a search for a fragment's poses among spectators with the learned potential PET-MAD (99 atoms): 1,086 s on 16 vCPUs (AMD EPYC).", "r²SCAN+rVV10 single point on a slab in our DFT code, with a search for lower electronic states, 2 runs (94 to 99 atoms): 311 to 539 s each on 16 vCPUs (AMD EPYC, Intel Xeon).", "optB88-vdW single point on a slab in our DFT code, with a search for lower electronic states, 2 runs (94 to 99 atoms): 55 to 236 s each on 16 vCPUs (AMD EPYC).", "RPBE single point on a slab in our DFT code, with a search for lower electronic states, 2 runs (94 to 99 atoms): 34 to 272 s each on 16 vCPUs (Intel Xeon).", "rev-vdW-DF2 force constants of an adsorbate by finite differences in our DFT code (99 atoms): 914 s on 16 vCPUs (AMD EPYC)."]}